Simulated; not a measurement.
{"material": "amorphous SiO₂/largely crystalline HfO₂ with an oxide layer of 50% Ag and 50% Ge", "family": "dipole layers between amorphous silica and largely crystalline hafnia", "design": {"dopant": "Ag", "codopant": "Ge", "share": 50}, "added_cations_1e14_per_cm2": {"Ag": 3.63, "Ge": 3.63}, "method": "Learned potentials made this structure. NEP89 quenched the two films, and PET-MAD relaxed them, and then, with every mass set to 25 u, melted the middle of the stack at 5000 K, held it at 3200 K for 4.5 ps, cooled it to 1400 K in 9 ps and then to 100 K, and relaxed it. r²SCAN at 500 eV (PAW, Γ point, dipole correction) then relaxed it for up to 12 steps, towards 0.12 eV/Å. Atoms tagged 0 stayed where the potentials put them, and those tagged 2 moved as one body. The undoped stacks' and crystalline oxides' values were calculated beforehand in the DFT code, with the same PAW files. A threshold shift is the vacuum step of a blank, which is the same stack with a layer of HfO₂, less this stack's.", "check_against_measurements": "This method missed its check: for six elements, differences between mean shifts were 0.32 V off, where 0.25 was allowed and predicting no change gives 0.44. That supports a large change's direction, and not its size. The other quantities are unchecked. No measured shift was compared for Ag. No measured shift was compared for Ge.", "limits": "There is no silicon channel, gate metal or fixed charge, and the layer was put at the interface by hand. The potentials have no explicit long-range electrostatics. PET-MAD's energies favour large dipoles more than r²SCAN's do, so it probably exaggerates differences between layers. The slab's free faces can set its gap. The melt's height is fixed by an assumed volume for each oxide, which the added thickness mostly repeats.", "note": "This is one small glass. Its step scatters from glass to glass by 0.6 to 1.2 V, depending on the layer, so only the mean of many is a prediction. A state's shares are as the DFT code divides it among the atoms, and another division would give other shares.", "zero_of_the_shifts": "The blank only adds HfO₂ to HfO₂, which should shift nothing, yet its vacuum step lies 0.26 ± 0.05 V from that of the stack with no layer, for an unknown cause. So the zero of these shifts is unsure by about that much, and those from the blank were mostly more negative than the measured ones.", "threshold_shift_of_all_cells_V": {"mean": -0.768, "standard_error": 0.079, "cells": 123, "mean_from_the_stack_with_no_layer": -0.512}, "r2SCAN": {"vacuum_step_hafnia_less_silica_eV": -0.605, "slab_gap_eV": 2.643, "highest_filled_state_shares": {"O": 0.41, "Si": 0.0, "Hf": 0.03, "Ag": 0.55, "Ge": 0.01}, "lowest_empty_state_shares": {"O": 0.47, "Si": 0.01, "Hf": 0.08, "Ag": 0.33, "Ge": 0.11}, "threshold_shift_V": -1.022, "largest_force_left_eV_per_angstrom": 0.294, "dopants": {"Ag": {"effective_coordination_number": 2.61, "oxygen_bond_angstrom": 2.238, "share_of_its_oxygens_on_Si": 0.27, "share_of_its_oxygens_on_Hf": 0.64}, "Ge": {"effective_coordination_number": 4.14, "oxygen_bond_angstrom": 1.773, "share_of_its_oxygens_on_Si": 0.36, "share_of_its_oxygens_on_Hf": 0.5}}, "Si_O_Si_bridges": 43, "oxygens_on_one_Si": 10, "O_O_bonds": 0}, "structure_from_the_learned_potentials": {"cell_angstrom": [10.5, 10.5, 29.0], "elements": "O O O Si O Si Si Si O O O O O O Si O Si Si O O O O O O Si O Si O O Si Si Si O Si O O O Si Si O O O O O O O O Si O O O Si O Si O O O O O O Si O Si O Si O Si O Si O Si O O O O O O O Hf O O O O O O Hf Hf Hf O Hf O Hf O O Hf O O O O O O O O O O Hf O O Hf O O O O Hf O Hf Hf O O O O Hf O Hf O O Hf O O O Hf Hf O O Hf Hf Hf Hf O Hf Hf O O Hf O Ag O O O O Ge O O Ag Ge O O Ge O Ge Ag Ag", "tags": "101000111111111001111000110001010101111100111011101011100000001001110000112112112122122211111222121211211222112211112222212112211111212222212221111111111111111111", "positions_angstrom": [[5.017, 7.606, 11.558], [4.009, 0.845, 5.853], [8.538, 7.536, 19.819], [4.506, 9.771, 5.968], [3.148, 3.468, 6.32], [2.521, 4.906, 6.917], [3.356, 4.845, 9.884], [9.297, 2.928, 9.33], [7.417, 0.736, 11.632], [0.724, 4.222, 12.554], [1.832, 1.96, 12.357], [1.58, 7.323, 15.619], [2.135, 5.57, 10.713], [2.808, 5.142, 14.311], [6.854, 4.307, 13.754], [4.399, 2.02, 8.213], [7.486, 9.611, 6.159], [3.856, 1.814, 9.757], [5.094, 1.599, 10.782], [0.708, 0.032, 11.291], [9.262, 8.37, 10.25], [7.993, 0.663, 6.018], [10.472, 0.589, 6.402], [8.596, 8.468, 5.745], [5.94, 0.288, 11.182], [7.314, 6.552, 10.79], [9.773, 7.464, 6.301], [3.448, 8.718, 5.257], [9.188, 4.302, 8.43], [4.363, 8.695, 12.54], [3.411, 1.947, 6.915], [8.772, 7.148, 11.224], [0.634, 7.739, 5.411], [2.062, 9.791, 10.727], [2.069, 1.305, 7.574], [2.923, 0.449, 9.947], [1.13, 6.692, 13.061], [1.534, 6.124, 14.553], [0.515, 1.677, 11.494], [8.182, 3.02, 10.485], [2.666, 6.396, 6.209], [0.243, 10.16, 8.798], [9.981, 6.063, 11.114], [3.189, 3.241, 10.139], [3.58, 2.635, 14.69], [9.349, 5.873, 6.228], [5.913, 9.804, 9.913], [0.898, 5.604, 11.803], [1.462, 8.433, 9.987], [8.902, 1.745, 8.296], [7.329, 3.034, 12.908], [9.834, 4.478, 6.942], [4.842, 5.358, 10.337], [8.15, 2.168, 11.859], [0.202, 2.49, 10.086], [1.863, 9.152, 7.097], [10.144, 7.732, 7.878], [6.03, 9.548, 5.386], [9.42, 3.087, 6.136], [0.948, 4.583, 7.09], [9.185, 1.55, 6.696], [3.348, 5.159, 8.274], [5.723, 6.716, 10.4], [7.209, 9.273, 7.722], [2.166, 7.961, 5.982], [5.434, 4.96, 13.447], [10.498, 8.602, 9.216], [8.662, 7.792, 12.751], [1.078, 0.036, 7.458], [4.611, 9.432, 7.565], [5.838, 8.989, 8.52], [5.655, 7.423, 8.908], [1.458, 0.627, 17.611], [6.424, 2.235, 17.711], [1.613, 4.37, 23.691], [5.704, 4.342, 19.981], [7.024, 9.698, 18.198], [4.052, 0.861, 23.741], [7.842, 2.598, 16.448], [8.766, 4.36, 16.623], [1.648, 2.623, 21.734], [4.792, 9.219, 16.615], [1.612, 0.87, 23.687], [6.864, 7.864, 23.692], [8.32, 1.02, 19.928], [5.489, 4.364, 22.218], [0.241, 4.367, 22.216], [8.158, 6.113, 23.316], [8.329, 3.834, 19.516], [6.82, 2.292, 19.628], [10.411, 9.116, 17.758], [10.058, 2.634, 19.368], [9.637, 1.797, 12.36], [4.054, 4.363, 23.742], [5.489, 0.862, 22.219], [9.302, 0.866, 23.743], [4.718, 6.293, 16.195], [1.65, 9.615, 21.733], [8.486, 1.094, 15.376], [9.305, 4.365, 23.741], [3.124, 6.072, 19.027], [5.792, 8.235, 20.039], [9.621, 2.618, 21.926], [10.465, 9.41, 15.269], [9.241, 7.056, 15.634], [8.156, 9.613, 23.317], [9.626, 9.618, 21.928], [4.372, 2.613, 21.928], [5.08, 9.592, 18.796], [0.701, 1.977, 15.136], [6.899, 6.116, 21.732], [9.624, 6.115, 21.922], [4.196, 3.888, 17.161], [4.784, 5.296, 18.376], [0.714, 7.918, 20.06], [7.624, 5.788, 19.766], [8.155, 2.615, 23.318], [4.374, 9.612, 21.925], [6.9, 9.609, 21.735], [6.864, 4.367, 23.688], [1.614, 7.864, 23.685], [4.481, 4.376, 15.181], [1.65, 6.112, 21.729], [10.4, 0.633, 16.308], [6.496, 3.662, 15.238], [4.374, 6.113, 21.925], [0.238, 0.868, 22.218], [5.496, 0.749, 20.013], [0.442, 0.939, 20.096], [0.758, 3.699, 17.889], [7.856, 9.392, 19.868], [1.726, 3.115, 13.966], [9.306, 7.863, 23.738], [0.29, 4.457, 20.168], [0.241, 7.864, 22.213], [5.492, 7.862, 22.218], [2.905, 6.112, 23.314], [2.904, 2.614, 23.317], [4.054, 7.862, 23.742], [1.257, 6.103, 19.523], [2.906, 9.611, 23.316], [6.898, 2.613, 21.735], [6.861, 0.864, 23.688], [1.274, 9.795, 19.238], [4.126, 8.202, 14.056], [4.186, 0.69, 15.656], [6.569, 6.136, 18.216], [2.938, 9.206, 11.956], [0.211, 6.361, 17.662], [6.706, 7.945, 14.771], [10.407, 4.79, 16.824], [8.05, 5.391, 13.8], [3.138, 9.444, 19.04], [7.204, 10.216, 14.405], [0.069, 7.984, 16.395], [0.589, 4.894, 15.177], [9.373, 1.851, 17.649], [5.061, 7.875, 15.534], [5.367, 10.006, 12.508], [8.153, 7.053, 14.296], [0.27, 9.222, 13.139], [2.775, 2.286, 17.502]]}, "structure_after_r2SCAN": {"cell_angstrom": [10.5, 10.5, 29.0], "elements": "O O O Si O Si Si Si O O O O O O Si O Si Si O O O O O O Si O Si O O Si Si Si O Si O O O Si Si O O O O O O O O Si O O O Si O Si O O O O O O Si O Si O Si O Si O Si O Si O O O O O O O Hf O O O O O O Hf Hf Hf O Hf O Hf O O Hf O O O O O O O O O O Hf O O Hf O O O O Hf O Hf Hf O O O O Hf O Hf O O Hf O O O Hf Hf O O Hf Hf Hf Hf O Hf Hf O O Hf O Ag O O O O Ge O O Ag Ge O O Ge O Ge Ag Ag", "tags": "101000111111111001111000110001010101111100111011101011100000001001110000112112112122122211111222121211211222112211112222212112211111212222212221111111111111111111", "positions_angstrom": [[5.037, 7.632, 11.526], [4.009, 0.845, 5.853], [8.511, 7.768, 19.719], [4.506, 9.771, 5.968], [3.148, 3.468, 6.32], [2.521, 4.906, 6.917], [3.358, 4.85, 9.878], [9.293, 2.934, 9.323], [7.437, 0.758, 11.599], [0.734, 4.28, 12.484], [1.871, 2.017, 12.309], [1.708, 7.441, 15.525], [2.134, 5.605, 10.661], [2.892, 5.252, 14.195], [6.932, 4.385, 13.702], [4.399, 2.02, 8.213], [7.486, 9.611, 6.159], [3.864, 1.821, 9.76], [5.116, 1.634, 10.765], [0.713, 0.095, 11.253], [9.226, 8.406, 10.216], [7.993, 0.663, 6.018], [10.472, 0.589, 6.402], [8.596, 8.468, 5.745], [5.952, 0.313, 11.172], [7.316, 6.531, 10.754], [9.773, 7.464, 6.301], [3.448, 8.718, 5.257], [9.188, 4.302, 8.43], [4.366, 8.735, 12.48], [3.411, 1.947, 6.915], [8.753, 7.169, 11.177], [0.634, 7.739, 5.411], [2.05, 9.803, 10.731], [2.069, 1.305, 7.574], [2.936, 0.452, 9.946], [1.157, 6.768, 12.971], [1.626, 6.252, 14.446], [0.549, 1.739, 11.453], [8.186, 3.034, 10.476], [2.666, 6.396, 6.209], [0.243, 10.16, 8.798], [9.977, 6.109, 11.059], [3.183, 3.25, 10.125], [3.667, 2.751, 14.569], [9.349, 5.873, 6.228], [5.921, 9.828, 9.894], [0.899, 5.674, 11.749], [1.441, 8.445, 9.987], [8.902, 1.745, 8.296], [7.392, 3.082, 12.901], [9.834, 4.478, 6.942], [4.841, 5.353, 10.336], [8.165, 2.177, 11.848], [0.222, 2.535, 10.044], [1.863, 9.152, 7.097], [10.144, 7.732, 7.878], [6.03, 9.548, 5.386], [9.42, 3.087, 6.136], [0.948, 4.583, 7.09], [9.185, 1.55, 6.696], [3.348, 5.159, 8.274], [5.724, 6.71, 10.392], [7.209, 9.273, 7.722], [2.166, 7.961, 5.982], [5.528, 5.06, 13.376], [10.488, 8.609, 9.212], [8.606, 7.848, 12.68], [1.078, 0.036, 7.458], [4.611, 9.432, 7.565], [5.838, 8.989, 8.52], [5.655, 7.423, 8.908], [1.613, 0.791, 17.574], [6.55, 2.39, 17.589], [1.596, 4.614, 23.583], [5.722, 4.569, 19.87], [7.029, 9.894, 18.04], [4.035, 1.105, 23.633], [7.985, 2.738, 16.345], [8.866, 4.528, 16.508], [1.631, 2.868, 21.626], [4.813, 9.324, 16.506], [1.595, 1.114, 23.58], [6.848, 8.109, 23.584], [8.295, 1.234, 19.832], [5.473, 4.609, 22.11], [0.225, 4.611, 22.108], [8.141, 6.358, 23.208], [8.332, 4.04, 19.389], [6.817, 2.521, 19.516], [10.521, 9.298, 17.647], [10.088, 2.867, 19.292], [9.672, 1.832, 12.325], [4.038, 4.607, 23.634], [5.472, 1.107, 22.111], [9.286, 1.11, 23.636], [4.684, 6.379, 16.148], [1.633, 9.859, 21.626], [8.656, 1.206, 15.315], [9.289, 4.609, 23.633], [3.144, 6.255, 18.948], [5.802, 8.521, 19.915], [9.604, 2.862, 21.818], [10.686, 9.59, 15.188], [9.337, 7.272, 15.52], [8.139, 9.857, 23.209], [9.609, 9.862, 21.82], [4.356, 2.857, 21.82], [5.047, 9.824, 18.666], [0.84, 2.139, 15.098], [6.883, 6.36, 21.624], [9.607, 6.36, 21.814], [4.284, 4.008, 17.094], [4.79, 5.5, 18.25], [0.694, 8.132, 19.968], [7.63, 5.998, 19.658], [8.138, 2.859, 23.21], [4.358, 9.856, 21.818], [6.884, 9.854, 21.627], [6.848, 4.611, 23.58], [1.597, 8.108, 23.577], [4.548, 4.473, 15.102], [1.634, 6.356, 21.621], [10.559, 0.794, 16.263], [6.564, 3.777, 15.192], [4.358, 6.357, 21.817], [0.222, 1.113, 22.11], [5.472, 0.976, 19.879], [0.441, 1.151, 19.996], [0.828, 3.874, 17.826], [7.819, 9.614, 19.769], [1.813, 3.239, 13.872], [9.289, 8.108, 23.63], [0.26, 4.724, 20.061], [0.225, 8.108, 22.105], [5.476, 8.107, 22.11], [2.889, 6.356, 23.206], [2.888, 2.859, 23.209], [4.038, 8.107, 23.634], [1.281, 6.328, 19.44], [2.889, 9.856, 23.208], [6.881, 2.858, 21.627], [6.845, 1.108, 23.58], [1.311, 9.982, 19.197], [4.148, 8.208, 13.988], [4.186, 0.778, 15.486], [6.578, 6.354, 18.117], [2.918, 9.191, 11.933], [0.292, 6.558, 17.542], [6.758, 7.96, 14.873], [10.506, 4.957, 16.739], [8.138, 5.458, 13.764], [3.154, 9.517, 18.994], [7.488, 9.958, 15.874], [0.207, 8.144, 16.279], [0.688, 5.033, 15.1], [9.487, 2.012, 17.581], [5.054, 7.937, 15.462], [5.32, 10.054, 12.458], [8.185, 7.125, 14.251], [-0.4, 9.72, 13.075], [2.929, 2.409, 17.492]]}, "run_times": ["melt and quench of 2 cells with the learned potential PET-MAD, 64 runs (162 atoms): 2,078 to 6,622 s each on 4 vCPUs (AMD EPYC, Intel Xeon).", "r²SCAN relaxation, 127 runs (162 atoms): 109 to 910 s each on 16 vCPUs (AMD EPYC, Intel Xeon).", "HSE06 single point, 3 runs (162 atoms): 580 to 706 s each on 16 vCPUs (AMD EPYC)."]}